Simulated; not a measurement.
{"formula": "TiCoSn", "space_group": "F-43m", "property": "relaxed structure and ground state", "method": {"name": "BLYP", "program": "dft", "in_general": "The crystal is relaxed with density functional theory in a plane-wave PAW code, using BLYP, a GGA functional, with spin. DFT starts from a learned potential's guess (PET-MAD or PET-OMat) where that lies near the starting structure, and from the starting structure too where the guess goes far. A few collinear magnetic orders are tried wherever a moment survives, and the relaxation keeps the starting symmetry unless such an order lowers it. All this is at 0 K, for perfectly ordered crystals, without zero-point energy, spin–orbit coupling, a Hubbard U or long-range dispersion forces."}, "caution": "Some of these results are doubtful; see the notes after them.", "values": {"volume_Å3_per_atom": 18.31, "density_g_per_cm3": 6.82, "formation_energy_eV_per_atom": -0.28, "band_gap_eV": 0.0, "magnetic_order": "ferromagnetic", "net_spin_moment_μB_per_formula_unit": 0.78, "largest_atomic_spin_moment_μB": 0.36}, "structure": {"cell": {"a": 6.034}, "sites": [["Ti", "4a", 0, 0, 0], ["Co", "4c", 0.25, 0.25, 0.25], ["Sn", "4b", 0.5, 0.5, 0.5]], "relaxed_in": "BLYP", "starting_structure": "a calculated one from the Materials Project", "before_relaxation": {"space_group": "F-43m", "cell": {"a": 5.951}, "sites": [["Ti", "4a", 0, 0, 0], ["Co", "4c", 0.25, 0.25, 0.25], ["Sn", "4b", 0.5, 0.5, 0.5]]}}, "notes_on_the_results": {"notes": ["Relaxed TiCoSn: space group F-43m, 3 atoms in the primitive cell, 18.31 Å³ per atom, 6.82 g/cm³", "Neighbours: Ti has 4 Co at 2.61 Å and 6 Sn at 3.02 Å. Co has 4 Sn at 2.61 Å and 4 Ti at 2.61 Å. Sn has 4 Co at 2.61 Å and 6 Ti at 3.02 Å.", "Formation energy: −0.280 eV per atom, from hcp Ti (space group P6_3/mmc), ferromagnetic hcp Co (space group P6_3/mmc) and grey Sn (space group Fd-3m).", "Magnetism: ferromagnetic, with a net moment of 0.78 μB per formula unit (μ₀M = 0.166 T). The moments within atomic spheres, whose radii are about 0.4 of each atom's shortest bond and so grow with it, are Ti 0.24, Co 0.36 μB. DFT often gives a metal weak moments that the real one lacks, so these may not be real.", "This is the lowest state found from six collinear starts. On the structure relaxed from parallel spins, rougher runs with fewer k-points give the states these energies in meV per Ti or Co atom, by the share of Co–Co pairs that are opposed: parallel, 0; 2/3 at 4.27 Å (no moment on Ti), +6.0; no moments, +7.6.", "Band gap (BLYP): none, so it is a metal. The density of states at the Fermi level, averaged over about 0.1 eV, is 1.70 per eV per atom. Its spin polarisation is 45%, in favour of the minority spin. It isn't a half-metal: the majority spin has a gap of 0.77 eV, but the Fermi level lies 0.13 eV below it."]}, "run_times": {"this_calculation": ["The learned potential PET-OMat, first guess at the structure, which DFT may not use (3 atoms): 9 s on 4 vCPUs (AMD EPYC).", "BLYP single point, 7 runs: from 5 s (3 atoms, 6×6×6 k-mesh, spin-polarised) to 15 s (6 atoms, 256 k-points, spin-polarised, light settings) on 4 vCPUs (Intel Xeon), summing to 57 s.", "BLYP relaxation, 2 runs (3 atoms, spin-polarised): 13 s (9×9×9 k-mesh, 5 steps) and 26 s (16×16×16 k-mesh, 3 steps) on 4 vCPUs (Intel Xeon).", "BLYP single point (6 atoms, 2,048 k-points, spin-polarised): 4.5 min on 4 vCPUs (Intel Xeon).", "BLYP single point (6 atoms, 2,048 k-points, spin-polarised): 1.8 min on 16 vCPUs (AMD EPYC).", "BLYP single point with band energies, 3 runs (3 atoms, 16×16×16 k-mesh, spin-polarised): from 14 s (bands at 32 k-points) to 18 s (bands at 132 k-points) on 4 vCPUs (Intel Xeon), summing to 47 s.", "Together these used 56 vCPU-minutes."]}}